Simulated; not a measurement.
{"material": "amorphous B₀.₆Si₀.₄O₁.₀₃N₀.₄₄ on 4H-SiC", "family": "amorphous insulators on GaN and silicon carbide", "design": {"channel": "4H-SiC", "host": "B", "guest": "Si", "share": 0.4, "nitrogen": 0.3}, "what": "one cell of amorphous B₀.₆Si₀.₄O₁.₀₃N₀.₄₄", "formula": "B31N23O54Si21", "method": "Quenched from the melt with the learned potential PET-MAD, which also gave the vibrations, and relaxed with its cell in r²SCAN (our DFT code). The gap with vibrations is from one snapshot, so its difference from the gap at rest is noisy. A gap is at Γ. It passes over one filled level for every 20 anions, and up to as many empty ones that are spread over fewer than ten atoms. The optical permittivity is from r²SCAN in VASP.", "check_against_measurements": {"summary": "Barriers for holes were compared with 18 photoemission values from three groups, mostly of simple oxides on GaN. A change of insulator within one group's values was 0.63 eV off, against 1.03 eV for predicting no change, but among the metal oxides alone it was hardly better than predicting no change. Barriers for electrons failed the same check (1.6 eV off, no better than no change), and oxynitrides, the interface's own dipole and the other properties are unchecked.", "properties": {"barrier for holes": {"bar": "missed, with an error in a change of 0.63 eV, where 0.5 was allowed and predicting no change gives 1.03", "least_change_taken_as_resolved": "0.65 eV"}}, "failed": {"barrier for electrons": "an error in a change of 1.63 eV, against a bar of 0.50 and 1.60 for predicting no change"}}, "known_limit": "Against 12 measured cases on GaN and SiC, ten of this method's conduction edges were within about 0.8 eV, as often high as low. MgO's was about 3 eV too low, and that of an oxide of Al and Ti 1.5 eV too high. So a change in the barrier for electrons between insulators was no better than predicting none.", "caveats": ["By our own rule, a cell is partly crystallised if its cations' strongest Bragg peak is over half a perfect crystal's. Glassy ones have 0.15 to 0.4 of it, and some lie between.", "The hybrid's gaps of these glasses can miss those of real films by about 2 eV either way. Silica's is 9.9 eV against a measured 8.9 (Afanas'ev and Stesmans, 2000), and MgO's barriers on GaN are 2.3 eV for holes and 0.1 for electrons, against a measured 1.2 and 2.8 (Supardan and colleagues, 2019)."], "quench_ps": 13.8, "partly_crystallised": false, "density_g_cm3": 1.884, "optical_permittivity_zz": 2.256, "gap_ev": {"r2scan": 4.944, "hse06": 5.863, "dielectric_dependent_pbe0": 8.315, "dielectric_dependent_pbe0_with_vibrations": 8.149}, "cations": {"B": {"anions_around": 2.839, "median_bond_angstrom": 1.378}, "Si": {"anions_around": 4.0, "median_bond_angstrom": 1.641}}, "largest_force_left_ev_angstrom": 0.028, "structure_from_learned_potential": {"lattice_angstrom": [[12.315, 0.0, 0.0], [0.0, 12.315, 0.0], [0.0, 0.0, 12.315]], "sites_fractional": [["B", 0.883, 0.9027, 0.2811], ["Si", 0.9757, 0.6088, 0.5419], ["B", 0.8159, 0.1954, 0.3079], ["O", 0.1361, 0.8835, 0.0491], ["O", 0.5884, 0.3574, 0.3997], ["Si", 0.8217, 0.3932, 0.1], ["B", 0.0988, 0.3266, 0.5073], ["O", 0.9096, 0.1785, 0.2525], ["Si", 0.2777, 0.6736, 0.4937], ["O", 0.9224, 0.8459, 0.4947], ["O", 0.9991, 0.1972, 0.9162], ["Si", 0.2272, 0.8615, 0.3622], ["O", 0.9309, 0.7864, 0.8172], ["O", 0.6843, 0.283, 0.7209], ["Si", 0.1275, 0.4559, 0.88], ["N", 0.7689, 0.4963, 0.0193], ["B", 0.9786, 0.0912, 0.2667], ["O", 0.5811, 0.509, 0.8969], ["N", 0.7415, 0.3993, 0.5837], ["O", 0.2253, 0.1583, 0.4135], ["O", 0.8187, 0.094, 0.8968], ["N", 0.2766, 0.2128, 0.863], ["Si", 0.6189, 0.236, 0.8268], ["B", 0.6158, 0.736, 0.1042], ["Si", 0.2691, 0.2786, 0.3804], ["N", 0.5834, 0.186, 0.0691], ["O", 0.169, 0.9754, 0.3877], ["B", 0.5374, 0.7738, 0.7392], ["O", 0.9724, 0.0293, 0.0455], ["Si", 0.4632, 0.8845, 0.0613], ["N", 0.9101, 0.6602, 0.4315], ["N", 0.3802, 0.3133, 0.4517], ["B", 0.2974, 0.232, 0.1557], ["N", 0.9425, 0.9844, 0.2681], ["O", 0.2589, 0.4278, 0.8809], ["O", 0.5239, 0.8511, 0.4711], ["B", 0.3128, 0.0353, 0.083], ["N", 0.0914, 0.5854, 0.8824], ["O", 0.7446, 0.1149, 0.3363], ["O", 0.3208, 0.8644, 0.6951], ["O", 0.7534, 0.4512, 0.7858], ["O", 0.6479, 0.7584, 0.7184], ["B", 0.1687, 0.491, 0.4582], ["Si", 0.5559, 0.9685, 0.5224], ["O", 0.7463, 0.9458, 0.7983], ["O", 0.2815, 0.0453, 0.9761], ["Si", 0.3756, 0.2034, 0.7644], ["B", 0.4084, 0.2913, 0.5672], ["B", 0.6741, 0.1212, 0.4213], ["Si", 0.3283, 0.7355, 0.7211], ["B", 0.428, 0.8136, 0.4332], ["B", 0.3013, 0.0986, 0.8826], ["Si", 0.2352, 0.835, 0.121], ["O", 0.7974, 0.2967, 0.3488], ["O", 0.8908, 0.5241, 0.597], ["O", 0.296, 0.2941, 0.0649], ["O", 0.072, 0.4075, 0.7608], ["O", 0.6875, 0.1935, 0.5051], ["O", 0.2858, 0.2875, 0.252], ["O", 0.0842, 0.1229, 0.2917], ["B", 0.7301, 0.3825, 0.7016], ["N", 0.0394, 0.2916, 0.5894], ["O", 0.9793, 0.8977, 0.6716], ["B", 0.8988, 0.7596, 0.9205], ["B", 0.9725, 0.8844, 0.783], ["N", 0.8373, 0.805, 0.3125], ["O", 0.4558, 0.6989, 0.7327], ["N", 0.667, 0.3103, 0.9328], ["B", 0.0554, 0.3507, 0.6782], ["B", 0.1595, 0.0831, 0.3619], ["O", 0.8623, 0.4303, 0.2206], ["B", 0.0028, 0.2921, 0.976], ["B", 0.7354, 0.0485, 0.8411], ["N", 0.5226, 0.8894, 0.7575], ["O", 0.1936, 0.815, 0.2442], ["N", 0.3402, 0.9252, 0.1207], ["N", 0.1657, 0.3713, 0.4326], ["O", 0.6432, 0.1061, 0.8226], ["Si", 0.6959, 0.4433, 0.908], ["N", 0.1028, 0.3521, 0.9678], ["Si", 0.9458, 0.0777, 0.9232], ["O", 0.4537, 0.0124, 0.5956], ["B", 0.5581, 0.086, 0.0487], ["B", 0.4927, 0.3465, 0.4545], ["N", 0.6106, 0.6632, 0.0108], ["Si", 0.656, 0.8939, 0.718], ["Si", 0.4132, 0.9604, 0.7133], ["O", 0.3084, 0.1205, 0.1559], ["O", 0.4258, 0.8107, 0.9552], ["B", 0.1742, 0.6466, 0.8603], ["O", 0.2574, 0.5526, 0.4405], ["B", 0.8907, 0.7729, 0.4161], ["B", 0.5374, 0.5915, 0.9573], ["O", 0.4909, 0.2517, 0.8017], ["B", 0.969, 0.819, 0.594], ["N", 0.0063, 0.9641, 0.8636], ["B", 0.8218, 0.4636, 0.5309], ["O", 0.2713, 0.7184, 0.0672], ["O", 0.0065, 0.7144, 0.6138], ["N", 0.2678, 0.7031, 0.8449], ["O", 0.7244, 0.309, 0.1235], ["B", 0.6556, 0.2669, 0.0449], ["O", 0.7792, 0.6193, 0.2913], ["O", 0.6635, 0.9488, 0.5983], ["B", 0.842, 0.5857, 0.3751], ["O", 0.5342, 0.8005, 0.1412], ["O", 0.3579, 0.8785, 0.377], ["O", 0.5899, 0.0489, 0.4253], ["O", 0.2687, 0.6667, 0.6254], ["N", 0.5172, 0.3316, 0.572], ["Si", 0.7467, 0.6353, 0.0299], ["O", 0.8219, 0.6835, 0.9333], ["O", 0.1935, 0.7655, 0.4487], ["N", 0.363, 0.0649, 0.7865], ["B", 0.8302, 0.3981, 0.3233], ["O", 0.9428, 0.8092, 0.0105], ["O", 0.3423, 0.2494, 0.6447], ["B", 0.7811, 0.7216, 0.2467], ["O", 0.9167, 0.3311, 0.0323], ["Si", 0.351, 0.7051, 0.9624], ["O", 0.3996, 0.7082, 0.4593], ["N", 0.73, 0.7253, 0.1412], ["Si", 0.2389, 0.3127, 0.949], ["O", 0.0811, 0.5343, 0.5108], ["N", 0.535, 0.9863, 0.0206], ["Si", 0.6466, 0.3167, 0.5212], ["Si", 0.0211, 0.9146, 0.9978], ["N", 0.8336, 0.4751, 0.4119], ["O", 0.4256, 0.5982, 0.964]]}, "structure_after_r2scan": {"lattice_angstrom": [[12.219, 0.2, 0.038], [0.2, 12.508, -0.569], [0.038, -0.569, 12.2]], "sites_fractional": [["B", 0.883, 0.8945, 0.2956], ["Si", 0.9621, 0.6071, 0.5493], ["B", 0.817, 0.1916, 0.3154], ["O", 0.1262, 0.9069, 0.0743], ["O", 0.5801, 0.3565, 0.4063], ["Si", 0.8115, 0.3938, 0.1014], ["B", 0.0848, 0.3339, 0.4846], ["O", 0.9212, 0.1693, 0.2796], ["Si", 0.2817, 0.6717, 0.4797], ["O", 0.9285, 0.8425, 0.5091], ["O", 0.011, 0.1904, 0.9316], ["Si", 0.2411, 0.8658, 0.3715], ["O", 0.9301, 0.7833, 0.8369], ["O", 0.6828, 0.2793, 0.7126], ["Si", 0.1269, 0.4549, 0.8674], ["N", 0.7633, 0.4962, 0.0256], ["B", 0.9834, 0.0749, 0.2785], ["O", 0.5853, 0.5131, 0.8894], ["N", 0.7402, 0.3919, 0.5843], ["O", 0.2304, 0.1683, 0.4039], ["O", 0.8209, 0.1044, 0.8982], ["N", 0.2759, 0.2067, 0.8603], ["Si", 0.6172, 0.2359, 0.8166], ["B", 0.6159, 0.7458, 0.1073], ["Si", 0.2692, 0.2856, 0.3757], ["N", 0.5645, 0.2009, 0.0474], ["O", 0.1922, 0.9847, 0.4089], ["B", 0.5491, 0.7699, 0.7392], ["O", 0.9537, 0.0459, 0.0669], ["Si", 0.4662, 0.8961, 0.064], ["N", 0.8906, 0.6584, 0.4461], ["N", 0.3716, 0.3237, 0.4595], ["B", 0.2977, 0.2461, 0.1454], ["N", 0.9424, 0.972, 0.278], ["O", 0.2581, 0.4185, 0.8705], ["O", 0.5453, 0.8226, 0.4558], ["B", 0.3112, 0.0425, 0.0678], ["N", 0.1055, 0.5863, 0.8697], ["O", 0.7451, 0.1124, 0.3303], ["O", 0.3327, 0.8562, 0.6837], ["O", 0.7646, 0.4396, 0.7895], ["O", 0.6626, 0.7517, 0.7258], ["B", 0.1589, 0.495, 0.4471], ["Si", 0.5784, 0.9402, 0.5137], ["O", 0.7534, 0.9458, 0.8026], ["O", 0.2864, 0.0359, 0.9573], ["Si", 0.3729, 0.1968, 0.7562], ["B", 0.4015, 0.2957, 0.5718], ["B", 0.6766, 0.1065, 0.4175], ["Si", 0.3395, 0.7319, 0.7116], ["B", 0.4425, 0.795, 0.4237], ["B", 0.3038, 0.0941, 0.8709], ["Si", 0.235, 0.8539, 0.1245], ["O", 0.7877, 0.296, 0.3475], ["O", 0.8818, 0.5238, 0.6019], ["O", 0.2848, 0.3113, 0.0631], ["O", 0.0665, 0.4044, 0.7482], ["O", 0.6684, 0.1861, 0.5013], ["O", 0.2956, 0.2972, 0.2494], ["O", 0.0945, 0.0953, 0.2883], ["B", 0.7335, 0.374, 0.7004], ["N", 0.0225, 0.3011, 0.5624], ["O", 0.9724, 0.8931, 0.695], ["B", 0.9025, 0.7596, 0.9409], ["B", 0.9681, 0.8789, 0.8058], ["N", 0.8374, 0.8011, 0.3274], ["O", 0.4687, 0.6966, 0.7262], ["N", 0.6618, 0.3148, 0.9263], ["B", 0.0429, 0.3526, 0.6593], ["B", 0.1719, 0.0805, 0.3649], ["O", 0.8486, 0.4268, 0.227], ["B", 0.0032, 0.2963, 0.9751], ["B", 0.7412, 0.0532, 0.8386], ["N", 0.5318, 0.8856, 0.7543], ["O", 0.2064, 0.8266, 0.248], ["N", 0.3375, 0.9416, 0.117], ["N", 0.1575, 0.3768, 0.4185], ["O", 0.6499, 0.108, 0.8099], ["Si", 0.6965, 0.4422, 0.9076], ["N", 0.0957, 0.3603, 0.9545], ["Si", 0.9441, 0.0824, 0.9401], ["O", 0.4715, 0.9897, 0.5848], ["B", 0.5532, 0.0977, 0.0446], ["B", 0.4848, 0.3519, 0.4636], ["N", 0.6161, 0.6721, 0.007], ["Si", 0.6674, 0.8843, 0.7202], ["Si", 0.4239, 0.951, 0.7013], ["O", 0.3075, 0.1367, 0.1343], ["O", 0.4325, 0.8182, 0.9521], ["B", 0.1852, 0.6461, 0.8465], ["O", 0.2436, 0.5555, 0.4217], ["B", 0.887, 0.7697, 0.4301], ["B", 0.5418, 0.6011, 0.9513], ["O", 0.4882, 0.2459, 0.7926], ["B", 0.9664, 0.8154, 0.6102], ["N", 0.0021, 0.9604, 0.8881], ["B", 0.8093, 0.4644, 0.535], ["O", 0.2677, 0.7386, 0.0557], ["O", 0.9979, 0.7113, 0.6268], ["N", 0.2752, 0.7068, 0.8333], ["O", 0.7143, 0.3118, 0.1166], ["B", 0.644, 0.274, 0.0343], ["O", 0.7596, 0.6245, 0.3024], ["O", 0.6811, 0.9204, 0.5963], ["B", 0.8189, 0.5877, 0.3861], ["O", 0.5323, 0.8146, 0.1439], ["O", 0.3742, 0.8689, 0.3816], ["O", 0.6194, 0.0148, 0.4226], ["O", 0.2813, 0.6612, 0.6116], ["N", 0.5099, 0.3361, 0.58], ["Si", 0.7494, 0.6354, 0.037], ["O", 0.8414, 0.6733, 0.9538], ["O", 0.2033, 0.7726, 0.4489], ["N", 0.3663, 0.0612, 0.77], ["B", 0.8121, 0.3976, 0.327], ["O", 0.9359, 0.8216, 0.0331], ["O", 0.3381, 0.2438, 0.6406], ["B", 0.7727, 0.722, 0.2609], ["O", 0.9138, 0.334, 0.0335], ["Si", 0.3545, 0.7183, 0.9544], ["O", 0.4056, 0.6945, 0.4409], ["N", 0.7264, 0.7279, 0.1531], ["Si", 0.2337, 0.3154, 0.9425], ["O", 0.0716, 0.5376, 0.5077], ["N", 0.5391, 0.9942, 0.0321], ["Si", 0.6387, 0.3133, 0.5232], ["Si", 0.0082, 0.927, 0.0241], ["N", 0.808, 0.4799, 0.4175], ["O", 0.4293, 0.611, 0.9591]]}, "run_times": ["r²SCAN and HSE06 on the channel's crystal in our DFT code (8 atoms): 8 s on 16 vCPUs (Intel Xeon).", "melt, quench and vibrations of the glass with PET-MAD, 6 runs (129 atoms): 2,618 to 5,615 s each on 4 vCPUs (AMD EPYC).", "r²SCAN relaxation of the glass in our DFT code, 6 runs (129 atoms): 189 to 441 s each on 16 vCPUs (AMD EPYC, Intel Xeon).", "levels of the glass in our DFT code, once with HSE06 and twice with dielectric-dependent PBE0, 6 runs (129 atoms): 208 to 407 s each on 16 vCPUs (AMD EPYC).", "melt and quench of the insulator on the channel with PET-MAD, 10 runs (302 atoms): 709 to 1,896 s each on 16 vCPUs (AMD EPYC, Intel Xeon).", "r²SCAN relaxation of the stack in our DFT code, 10 runs (398 atoms): 198 to 577 s each on 16 vCPUs (AMD EPYC, Intel Xeon)."]}